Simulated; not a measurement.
{"formula": "YAu", "space_group": "Pm-3m", "property": "relaxed structure and ground state", "method": {"name": "r²SCAN", "program": "VASP 6.6.1", "in_general": "The crystal is relaxed with density functional theory in VASP, a plane-wave PAW code, using r²SCAN, a meta-GGA functional, with spin. DFT starts from a learned potential's guess (PET-MAD or PET-OMat) where that lies near the starting structure, and from the starting structure too where the guess goes far. A few collinear magnetic orders are tried wherever a moment survives, and the relaxation keeps the starting symmetry unless such an order lowers it. All this is at 0 K, for perfectly ordered crystals, without zero-point energy, spin–orbit coupling, a Hubbard U or long-range dispersion forces. VASP gives the energies, forces and stresses, and our own optimiser moves the atoms and the cell, with the stress corrected for the finite cutoff."}, "structure": {"cell": {"a": 3.585}, "sites": [["Y", "1a", 0, 0, 0], ["Au", "1b", 0.5, 0.5, 0.5]], "relaxed_in": "r²SCAN", "starting_structure": "a measured one from the Crystallography Open Database", "before_relaxation": {"space_group": "Pm-3m", "cell": {"a": 3.559}, "sites": [["Y", "1a", 0, 0, 0], ["Au", "1b", 0.5, 0.5, 0.5]]}}, "values": {"volume_Å3_per_atom": 23.04, "density_g_per_cm3": 10.3, "formation_energy_eV_per_atom": -0.917, "cohesive_energy_eV_per_atom": 4.68, "band_gap_eV": 0.0, "magnetic_order": "none"}, "measured": ["Measured at an unlisted temperature: a = 3.559 Å (Chao et al., Journal of Applied Physics, 1963; COD 1510318). The relaxed volume is 2.2% larger."], "notes_on_the_results": {"notes": ["Relaxed YAu: space group Pm-3m, 2 atoms in the primitive cell, 23.04 Å³ per atom, 10.30 g/cm³", "Neighbours: Y has 8 Au at 3.10 Å and 6 Y at 3.59 Å. Au has 8 Y at 3.10 Å and 6 Au at 3.59 Å.", "Formation energy: −0.917 eV per atom, from hcp Y (space group P6_3/mmc, ferromagnetic in r²SCAN, unlike the real metal; the moments lower it by about 40 meV per atom) and fcc Au (space group Fm-3m).", "Cohesive energy: 4.68 eV per atom, from free atoms. The elements' own are Y 4.13, Au 3.39.", "Magnetism: no moments. No lower state came from starting with parallel spins.", "Band gap (r²SCAN): none, so it is a metal. The density of states at the Fermi level, averaged over about 0.1 eV, is 0.50 per eV per atom."]}, "run_times": {"this_calculation": ["VASP, r²SCAN single point, 3 runs (2 atoms, light settings): from 23 s (5×5×5 k-mesh, spin-polarised) to 43 s (864 k-points, spin-polarised) on 4 vCPUs (AMD EPYC), summing to 92 s.", "The learned potential PET-OMat, finite-difference Hessian to precondition DFT's relaxation, 2 runs (2 atoms): 8 s each on 4 vCPUs (Intel Xeon).", "VASP, r²SCAN relaxation, 2 runs (2 atoms, 2 steps): 65 s (11×11×11 k-mesh) and 1.9 min (2,916 k-points) on 4 vCPUs (AMD EPYC).", "VASP, r²SCAN single point with band energies (2 atoms, 11×11×11 k-mesh, bands at 118 k-points): 73 s on 4 vCPUs (AMD EPYC).", "Together these used 24 vCPU-minutes."]}}